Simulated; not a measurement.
{"formula": "Rb2NiMnSe4", "space_group": "Fddd", "property": "plasma frequency and Fermi velocity", "method": {"name": "r²SCAN+rVV10", "program": "The DFT code and BoltzTraP2 26.3.1", "known_error": "In our tests on 28 metals, its plasma frequencies missed the measured ones by 13% in the median and were mostly too high, most of all in the magnets Fe and FeSn, at 1.7 and 2.6 times the measured."}, "notes": ["BoltzTraP2 interpolated the bands from 237 irreducible k-points. The sums over the Fermi surface are at 300 K, without spin–orbit coupling. The plasma frequency is Drude's, unscreened. All electrons are taken to have one mean free path λ, which isn't calculated. Correlations that make electrons heavier are left out.", "These are the figures of the magnetic order that is given, and can change much with that order.", "The remaining notes are on the crystal's structure and ground state.", "Without a U, r²SCAN+rVV10 can turn an insulating sulfide or selenide with moments into a metal, as r²SCAN did GaV₄S₈ in our tests, though most such metals had no gap in HSE06 either.", "r²SCAN+rVV10 can give a metal moments that are too large, or that the real one lacks, and can choose the wrong order."], "caution": "Some of these results are doubtful; see the notes after them.", "values": {"plasma_frequency_eV": 1.78, "rms_fermi_velocity_1e5_m_per_s": 3.02, "resistivity_times_mean_free_path_1e-16_ohm_m2": 50.3, "lowest_plasma_frequency_eV": 0.3, "highest_plasma_frequency_eV": 2.99, "resistivity_times_mean_free_path_along_best_axis_1e-16_ohm_m2": 18.5, "resistivity_times_mean_free_path_along_worst_axis_1e-16_ohm_m2": null}, "structure": {"origin_choice": 2, "cell": {"a": 5.713, "b": 13.384, "c": 23.712}, "sites": [["Rb", "16g", 0.125, 0.125, 0.305], ["Ni", "8a", 0.125, 0.125, 0.125], ["Mn", "8b", 0.125, 0.125, 0.625], ["Se", "32h", 0.1277, 0.2784, 0.8193]], "relaxed_in": "r²SCAN+rVV10", "starting_structure": "a calculated one from the Alexandria database"}, "ground_state": {"method": "r²SCAN+rVV10", "program": "dft", "energy_above_hull_meV_per_atom": 65, "magnetic_order": "antiferromagnetic"}, "notes_on_the_results": {"notes": ["The plasma frequency is 2.99 eV along a, 0.68 along b and 0.30 along c, with a root mean square of 1.78. On their own k-mesh, these sums have 0.38 states per eV and atom at the Fermi level.", "The resistivity times λ is 18.5 × 10⁻¹⁶ Ω m² along a, 210 along b and 1400 along c, with a harmonic mean of 50.3. A product of over 999 isn't given as a value, since it is only rough, and the k-mesh's noise can make it far too low.", "Its free electrons move almost only along one direction. Such a metal often opens a gap by a Peierls distortion, which needs a larger cell or less symmetry than the relaxation allows."]}, "run_times": {"this_property": ["r²SCAN+rVV10 single point with band energies, 5 runs (16 atoms, 225 k-points, spin-polarised): from 83 s (bands at 42 k-points) to 5.0 min (bands at 320 k-points) on 16 vCPUs (Intel Xeon), summing to 16 min.", "BoltzTraP2, band interpolation and Boltzmann transport, 3 runs (16 atoms, 12 bands): from 2 s (42 irreducible k-points) to 3 s (237 irreducible k-points) on 4 vCPUs (AMD EPYC), summing to 8 s.", "Together these used 4.4 vCPU-hours."]}}